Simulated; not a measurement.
{"formula": "Cu2TiSe3", "space_group": "C2/m", "property": "point defect", "of": {"defect": "Se vacancy", "site": ["Se", "4i", 0.4172, 0, 0.6409]}, "method": {"name": "DD-RSH-CAM supercell at one k-point, with the atoms held where r²SCAN left them after a search in PBEsol, and corrected for its size", "program": "VASP 6.6.1, with our DFT code for the band gap and the permittivities, and pydefect 0.10.1 for the correction", "known_error": "Seven anion vacancies' levels were 0.2 eV from measured ones on average."}, "notes": ["Charges from +2 to −2 were calculated, in a supercell of 48 atoms whose images lie 10.1 Å apart. There, at one mean-value k-point, away from Γ, VASP relaxed twelve defect structures with PBEsol, and then, with r²SCAN, the best at each charge that the defect held. A relaxation stops, often at its first step in the second functional, once it is predicted to gain under 4 meV more in the first or 8 meV in the second, and that gain is counted. One that runs out of steps may have up to 50 meV left. The size correction (after Kumagai and Oba) uses a static permittivity of 12 to 31 by axis, from our DFT code's perturbation theory with r²SCAN. That functional gives this crystal a direct gap of only 0.47 eV, so the permittivity is a rough one, from a coarse k-mesh that avoids the points of high symmetry. Of three sites it is on the one that is lowest at a charge of +2, by 0.12 and 0.41 eV in PBEsol. Its other charges were started only there, and on another site its levels may differ.", "The remaining notes are on the crystal's structure and ground state.", "r²SCAN puts Cu's and Ag's filled d levels too high, so such a compound's gap is typically 0.6 to 1.1 eV too narrow, and can close."], "caution": "Some of these results are doubtful; see the notes after them.", "structure": {"cell": {"a": 18.724, "b": 3.758, "c": 6.691, "beta": 95.09}, "sites": [["Cu", "4i", 0.0418, 0, 0.1635], ["Cu", "4i", 0.2898, 0, 0.5626], ["Ti", "4i", 0.3532, 0, 0.9427], ["Se", "4i", 0.0901, 0, 0.8431], ["Se", "4i", 0.2448, 0, 0.2107], ["Se", "4i", 0.4172, 0, 0.6409]], "relaxed_in": "r²SCAN", "starting_structure": "a calculated one, made by putting other elements into a structure from the Materials Project or the Crystallography Open Database and relaxing it with the learned potential PET-OMat"}, "values": {"host_band_gap_eV": 0.94}, "ground_state": {"method": "r²SCAN", "program": "our DFT code", "energy_above_hull_meV_per_atom": 0, "magnetic_order": "none"}, "notes_on_the_results": {"notes": ["Those differ slightly, which adds to the error of any difference between the runs, and can by itself fail a check.", "VASP then ran DD-RSH-CAM on four of the defect's structures and on the perfect cell, with the atoms held. Those are the states that were stable in r²SCAN or might become so, and the hybrid hasn't tested any other charge. The valence-band top is the perfect cell's highest level, moved by r²SCAN's step from its k-point to the true top, and the gap of 0.9 eV is DD-RSH-CAM's by our DFT code. DD-RSH-CAM's share of exact exchange falls from 100% at short range to 7% at long range, which is the inverse of the crystal's electronic permittivity, and is half way between at 0.4 Å. Where a band edge is made of d levels whose shell isn't full, DD-RSH-CAM's gap can be far too wide: by 1 to 3 eV in the monoxides from MnO to NiO (Liu et al., 2020, J. Phys.: Condens. Matter 32, 015502). In our tests it is 0.7 eV too wide in TiO₂, whose shell is empty, and in LiCoO₂, whose cobalt has no moment, it is 6.5 eV where HSE06 gives 4.2. In our tests DD-RSH-CAM gives Cu₂O its measured gap, but makes those of CuCl, CuBr and CuI 0.5 to 0.8 eV too wide.", "As the Fermi level rises through the gap, the defect's charge seems to go from +1 to 0, then −1. (+1/0) isn't settled: at a charge of 0, a further electron may well be held like the one before it, but this method can't show by how much. Whatever that state's energy, the charges +1 and −1 cross 0.86 eV above the valence-band top and 0.07 eV below the conduction-band bottom, so the donor level is at least that deep. (0/−1) isn't settled: at a charge of 0, a further electron may well be held like the one before it, but this method can't show by how much. The charge of −1 may not be stable at all, since the state at a charge of 0 may lie lower.", "Counting from the valence-band top, the study from r²SCAN's energies, in HSE06's gap of 0.8 eV, has (+2/+1) at 0.40 eV; (+1/0) at 0.65 eV; (0/−1) at 0.76 eV. That puts (+2/+1) 0.44 eV, (+1/0) 0.19 eV and (0/−1) 0.08 eV below HSE06's conduction-band bottom.", "At a charge of +1, with one unpaired electron and 88% of the atoms' spin on one Ti, its 3 nearest Cu (at first 2.38 Å away) move about 0.4 Å outwards, and its nearest Ti (at first 2.44 Å away) moves about 0.4 Å outwards. At a charge of −1, with one unpaired electron and 86% of the atoms' spin on one Ti, its 3 nearest Cu (at first 2.38 Å away) move about 0.75 Å inwards, and its nearest Ti (at first 2.44 Å away) moves about 0.4 Å outwards.", "At a charge of 0, DD-RSH-CAM leaves a force of 0.8 eV/Å, net of any in the perfect cell, on an atom of a localised state that misses being stable by 0.29 eV, so that state might gain up to some tenths of an eV by relaxing.", "These further numbers aren't settled. By DD-RSH-CAM's own states, at +2, +1, 0 and −1, (+1/0) lies 0.19 eV inside the conduction band."]}, "run_times": {"this_property": ["Our DFT code, r²SCAN DFPT permittivity and Born charges with their ground state (12 atoms, 160 k-points, 270-point k-mesh for the density and further k-points of its own for the field's response): 9 s on one H100 GPU.", "Our DFT code, RPA@r²SCAN dielectric matrix at one q-point with its ground state (12 atoms, 4 k-points, 978 empty bands, 150 eV screening cutoff): 19 s on 16 vCPUs (AMD EPYC).", "Our DFT code, DD-RSH-CAM single point, 2 runs (12 atoms, 80 k-points): 3.5 to 3.9 min each on 16 vCPUs (AMD EPYC).", "Our DFT code, DD-RSH-CAM's screened stand-in single point with band energies (12 atoms, 80 k-points, bands at 4 k-points): 4.4 min on 16 vCPUs (AMD EPYC).", "Our DFT code, r²SCAN single point (12 atoms, 36 k-points): 9 s on 4 vCPUs (Intel Xeon).", "Our DFT code, HSE06 single point with band energies (12 atoms, 80 k-points, bands at 4 k-points): 4.3 min on 16 vCPUs (AMD EPYC).", "Our DFT code, HSE06 single point (12 atoms, 80 k-points): 3.1 min on 16 vCPUs (AMD EPYC).", "Our DFT code, r²SCAN single point with band energies (12 atoms, 135 k-points, bands at 4 k-points): 23 s on 4 vCPUs (Intel Xeon).", "Our DFT code, r²SCAN DFPT permittivity and Born charges with their ground state (12 atoms, 36 k-points): 3.6 min on 16 vCPUs (AMD EPYC).", "Our DFT code, r²SCAN DFPT Γ-point phonons with their ground state (12 atoms, 36 k-points): 16 min on 16 vCPUs (AMD EPYC).", "pydefect, finite-size charge corrections, 16 runs: 2 to 3 s each on 4 vCPUs (AMD EPYC), summing to 41 s.", "Its runs, timed or not, include those on the perfect crystal, and the semilocal search for the defect's structures."]}}